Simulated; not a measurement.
{"title": "On GaF₃(01-12) at its sixfold site, one Ga atom takes 3 hfac in exchange for the surface's halide", "sort": "ligand exchange", "process": "A model of a step in thermal atomic layer etching. Materials and reagents are varied systematically, so this pair needn't be a known or workable etch.", "surface": "GaF₃(01-12) at its sixfold site. The reacting atom is one of the top Ga atoms, chosen for its bonds to F. It starts with 6 F as neighbours, of which 1 F is terminal.", "notation": "Each energy is that of its equation's right side less the left, so it's negative where energy is released. What isn't in square brackets is a gas. hfac is hexafluoroacetylacetonate.", "series": [{"series": "On fluorides and fluorinated surfaces, a metal atom takes 3 hfac in exchange for the surface's halide", "what_changes": "the surface", "here": "GaF₃(01-12) at its sixfold site"}, {"series": "On surfaces of GaF₃, a metal atom takes 3 hfac in exchange for the surface's halide", "what_changes": "the face or the site", "here": "GaF₃(01-12) at its sixfold site"}, {"series": "On GaF₃(01-12) at its sixfold site, one Ga atom takes 3 of an anionic ligand in exchange for the surface's halide", "what_changes": "the ligand", "here": "hfac"}, {"series": "On GaF₃(01-12) at its sixfold site, one Ga atom takes one hfac after another", "what_changes": "their number", "here": 3}, {"series": "On fluorides and fluorinated surfaces, a metal atom takes as many hfac as its valence", "what_changes": "the surface", "here": "GaF₃(01-12) at its sixfold site"}], "method": {"slab": "The slab was cut from the crystal, at r²SCAN+rVV10's lattice, as a stoichiometric and nonpolar one whose ending the learned potential PET-MAD chose. Both its sides were relaxed in r²SCAN+rVV10 before its lowest atoms were held. For this record DFT relaxed all but the 56 held atoms of the slab's 192 (Ga₄₈F₁₄₄), in a periodic cell of 14.21 by 14.21 Å at 86° (2.01 nm²) that is 30 Å high.", "dft": "Plane-wave PAW DFT in our DFT code, with a cutoff of 570 eV (around which the plane waves fade out), the Γ point alone, Gaussian smearing of 0.02 eV and a dipole correction. Each gas is one molecule in a box, at the same cutoff. Structures were converged on r²SCAN+rVV10's own forces, to 0.03 eV/Å unless a doubt says otherwise, by our optimiser, in which a learned potential only chooses the next point. Each energy is then a single point with a search for lower electronic states, magnetic ones included. The values in HSE06-D3(BJ), rev-vdW-DF2, RPBE and ωB97M-V are such single points on r²SCAN+rVV10's structures, and not those methods' own minima or saddles. RPBE has no dispersion term, so can put a state that dispersion binds, as it does a large adsorbed molecule, far too high.", "search": "Each changed surface was searched with the potential PET-MAD-S 1.6, learned from r²SCAN without spin, with D3(BJ) added, in 432 to 816 relaxations from random starts, short hot dynamics, ligands placed anew and hops of anions. Only forms in which every ligand is whole and bonded to the reacting atom, and no other metal atom has moved by over 1.6 Å, were counted. Those counts include a deeper search, from new starts and with more moves of anions, for the surface with 2 hfac on its Ga atom and 2 F fewer, the surface with 3 hfac on its Ga atom and 3 F fewer and the surface without its Ga atom and 3 F. The vacancy was also searched without the limit on moves. More starts were then made from these states' forms and their relatives' (with other ligands, or more or fewer, on this slab or a like one), and most were first relaxed and ranked with a second learned potential. Such a start led DFT to the given form of [the surface with 3 hfac on its Ga atom and 3 F fewer]. This record's counts and times leave out that ranking, and the starts that weren't kept. Molecules' shapes and spins were searched with the learned potential OrbMol-v2. DFT relaxed the lowest one or few of each, and its own lowest is given. A lower form may exist.", "crystal": "The bulk crystal is GaF₃ in the space group R-3c, relaxed in r²SCAN+rVV10, with a 5×5×5 mesh of k-points."}, "known_errors": ["This sort missed our check against the temperatures at which chlorosilanes and TiCl₄ begin to etch fluoride powders, which tests only an order. Over 17 cases, the energy of an atom's whole removal from one flat face in r²SCAN+rVV10 put 28 of 38 like pairs (74%) in the measured order, where the mark was 75% and chance gives 50%. Those cases rest on seven slabs, and no other ligand or sort of surface was tested.", "A search with twice the effort and another seed led DFT to a form of one of the changed surfaces over 0.1 eV lower in 11 of 46 repeated cases (by up to 1.33 eV). Those repeats were made without any deeper search. On halides, slabs with 1.5 to 2.1 times the atoms changed 12 cases' energies by 0.076 eV on average (2.1% of their mean size), and by at most 0.22. VASP, on the same structures and where it found the same total moments, changed 26 cases' energies by 0.035 eV on average (1.3% of their mean size), and by at most 0.18. A finer k-mesh changed 24 cases' energies by 0.007 eV on average (0.2% of their mean size), and by at most 0.08.", "With two or more ligands on the atom, one search alone can miss a far lower form. ", "Molecules and crystals passed our check of the changes between like cases, against measured or tabulated enthalpies, which include the vibrations that these energies lack. r²SCAN+rVV10's mean errors, with their shares of the enthalpies' mean size, were 0.17 eV (5%) for 19 sublimations of halides, 0.10 eV (9%) for 13 gaseous dimers and adducts, 0.31 eV (33%) for 9 gas reactions that each exchange two to four F for Cl (half of it from InF₃ alone) and 0.33 eV (35%) for 4 reactions that form gaseous acetylacetonates. In the first two groups its values mostly lie above the enthalpies. On r²SCAN+rVV10's structures the four shares were 4, 8, 50 and 52% in HSE06-D3(BJ); 11, 10, 39 and 46% in rev-vdW-DF2; 43, 42, 41 and 53% in RPBE; 4, 5, 35 and 24% in ωB97M-V.", "Energies are electronic ones, extrapolated to no smearing, with no zero-point, thermal or entropy terms and no spin–orbit coupling. They hold for this slab and coverage, and the slab's size wasn't varied for this case.", "These are differences between minima. No barrier was calculated, nor any decomposition of the ligands, and each gas is the one written molecule, though some would condense or form larger ones."], "doubts": ["Some of these results are doubtful; see the notes after them."], "values": [{"quantity": "energy to take up the last ligand from its acid", "definition": "[the surface with 2 hfac on its Ga atom and 2 F fewer] + Hhfac → [the surface with 3 hfac on its Ga atom and 3 F fewer] + HF", "eV": {"r²SCAN+rVV10": 1.02, "HSE06-D3(BJ)": 0.98, "rev-vdW-DF2": 1.09, "ωB97M-V": 0.86}}, {"quantity": "energy for the atom to leave with its ligands", "definition": "[the surface with 3 hfac on its Ga atom and 3 F fewer] → [the surface without its Ga atom and 3 F] + Ga(hfac)₃", "eV": {"r²SCAN+rVV10": 3.11, "HSE06-D3(BJ)": 2.0, "rev-vdW-DF2": 1.64, "ωB97M-V": 2.92}}, {"quantity": "energy for the atom to leave as its plain halide", "definition": "[the starting surface] → [the surface without its Ga atom and 3 F] + GaF₃", "eV": {"r²SCAN+rVV10": 4.67, "HSE06-D3(BJ)": 4.11, "rev-vdW-DF2": 3.62, "RPBE": 2.06, "ωB97M-V": 4.39}, "agreement": "The 4 methods with dispersion agree on the sign, and span 1.05 eV, or 22% of r²SCAN+rVV10's value. RPBE, without dispersion, has the same sign as r²SCAN+rVV10."}, {"quantity": "energy of the whole removal from this site", "definition": "[the starting surface] + 3 Hhfac → [the surface without its Ga atom and 3 F] + Ga(hfac)₃ + 3 HF", "eV": {"r²SCAN+rVV10": 3.07, "HSE06-D3(BJ)": 2.68, "rev-vdW-DF2": 2.43, "RPBE": 1.69, "ωB97M-V": 2.79}, "agreement": "The 4 methods with dispersion agree on the sign, and span 0.64 eV, or 21% of r²SCAN+rVV10's value. RPBE, without dispersion, has the same sign as r²SCAN+rVV10."}, {"quantity": "energy of the vacancy's healing", "definition": "[the surface without its Ga atom and 3 F] → [the surface without its Ga atom and 3 F, with its other metal atoms free to change sites]", "eV": {"r²SCAN+rVV10": -0.97, "HSE06-D3(BJ)": -0.92, "rev-vdW-DF2": -0.96, "RPBE": -1.15, "ωB97M-V": -0.94}, "agreement": "The 4 methods with dispersion agree on the sign, and span 0.05 eV, or 5% of r²SCAN+rVV10's value. RPBE, without dispersion, has the same sign as r²SCAN+rVV10."}, {"quantity": "energy of the whole removal from the bulk crystal", "definition": "[one Ga atom's share of the bulk crystal] + 3 Hhfac → Ga(hfac)₃ + 3 HF", "eV": {"r²SCAN+rVV10": 1.33, "HSE06-D3(BJ)": 1.11, "rev-vdW-DF2": 1.02, "RPBE": 0.77, "ωB97M-V": 1.15}, "agreement": "The 4 methods with dispersion agree on the sign, and span 0.31 eV, or 23% of r²SCAN+rVV10's value. RPBE, without dispersion, has the same sign as r²SCAN+rVV10."}], "notes": ["In the search for the surface with 2 hfac on its Ga atom and 2 F fewer, the learned potential met a form 0.99 eV below its own lowest, in which a ligand was no longer bonded to the reacting atom, and which DFT didn't calculate. That form was passed over, so the state may be metastable.", "In the search for the surface with 3 hfac on its Ga atom and 3 F fewer, the learned potential met a form 1.37 eV below the given one, in which a ligand was no longer bonded to the reacting atom, and which DFT didn't calculate. That form was passed over, so the state may be metastable.", "With 3 hfac, the Ga atom has moved 2.1 Å from its site, and is already partly removed.", "The energies of leaving and removal are to the vacancy at the atom's own site. Adding the energy of healing gives them once its neighbours have moved."], "states": {"about": "All of these are r²SCAN+rVV10's, unless a key names another method. An atom's number is its place in the cell, and a bonded neighbour is any atom within about 1.3 times the sum of the covalent radii. A slab's gap and edges are those of the whole thin slab at its k-points, surface states and underside included, so they aren't the material's own. Where a molecule has no bound empty level, its LUMO is a state of its box. The dipole is the whole cell's, and is positive where its positive end is on top. Numbers differ from state to state. Positions are those of the reacting atom, its ligands and their bonded neighbours, or of the atoms around a vacancy, with the vacuum along +z.", "each": [{"state": "the starting surface", "formula": "Ga₄₈F₁₄₄", "bonded_neighbours_Å": {"Ga46": "F182 1.74, F141 1.92, F149 1.94, F171 1.94, F168 1.96, F128 1.96"}, "bonds_that_tie_it_to_the_surface_Å": {"Ga46": [1.92, 1.94, 1.94, 1.96, 1.96]}, "bader_charges_e": {"Ga46": 2.22}, "gap_eV": {"r²SCAN+rVV10": 4.49, "HSE06-D3(BJ)": 6.03}, "band_edges_from_the_vacuum_eV": {"r²SCAN+rVV10": {"highest_filled": -10.25, "lowest_empty": -5.76}, "HSE06-D3(BJ)": {"highest_filled": -11.43, "lowest_empty": -5.4}}, "dipole_e_Å": 0.0, "positions_Å": "Ga46 4.77 7.76 15.10; F128 5.06 7.21 13.24; F141 6.63 7.32 15.37; F149 4.32 5.91 15.44; F168 5.35 9.52 14.47; F171 2.97 8.10 14.45; F182 4.41 8.32 16.70"}, {"state": "the surface with 2 hfac on its Ga atom and 2 F fewer", "formula": "Ga₄₈C₁₀H₂O₄F₁₅₄", "other_starts_relaxed_by_dft_lie_higher_by_eV": [0.04, 0.12, 0.13], "bonded_neighbours_Å": {"Ga46": "F149 1.85, F141 1.87, F170 1.89, F128 1.90, O205 1.88, O203 2.14"}, "bonds_that_tie_it_to_the_surface_Å": {"Ga46": [1.85, 1.87, 1.89, 1.9]}, "ligands'_bonds_to_metal_atoms_Å": ["hfac: O191–Ga34 1.92, F202–Ga31 2.15, O203–Ga31 2.06, O203–Ga46 2.14", "hfac: O205–Ga46 1.88, O217–Ga42 1.94"], "rise_from_its_starting_place_Å": -0.15, "bader_charges_e": {"Ga46": 2.21, "O191": -1.2, "O203": -1.23, "O205": -1.26, "O217": -1.21, "sum over the ligands": -1.28}, "gap_eV": {"r²SCAN+rVV10": 2.83, "HSE06-D3(BJ)": 3.7}, "dipole_e_Å": 1.3}, {"state": "the surface with 3 hfac on its Ga atom and 3 F fewer", "formula": "Ga₄₈C₁₅H₃O₆F₁₅₉", "other_starts_relaxed_by_dft_lie_higher_by_eV": [0.28, 0.48, 0.5, 0.56, 0.67, 1.07, 1.21], "bonded_neighbours_Å": {"Ga46": "O230 1.82, O216 1.86, O202 1.97, F149 1.82, F170 1.93"}, "bonds_that_tie_it_to_the_surface_Å": {"Ga46": [1.82, 1.93]}, "ligands'_bonds_to_metal_atoms_Å": ["hfac: O190–Ga45 1.94, O202–Ga44 2.10, O202–Ga46 1.97", "hfac: O204–Ga34 1.96, O216–Ga46 1.86", "hfac: O218–Ga42 1.87, O230–Ga46 1.82"], "rise_from_its_starting_place_Å": 1.54, "bader_charges_e": {"Ga46": 2.17, "O190": -1.22, "O202": -1.27, "O204": -1.23, "O216": -1.28, "O218": -1.24, "O230": -1.22, "sum over the ligands": -1.99}, "gap_eV": {"r²SCAN+rVV10": 2.33, "HSE06-D3(BJ)": 3.2}, "band_edges_from_the_vacuum_eV": {"r²SCAN+rVV10": {"highest_filled": -7.64, "lowest_empty": -5.31}, "HSE06-D3(BJ)": {"highest_filled": -8.17, "lowest_empty": -4.97}}, "dipole_e_Å": 1.89, "positions_Å": "Ga16 -2.62 4.20 14.69; Ga34 4.60 4.20 14.91; Ga42 4.93 11.54 14.91; Ga44 1.15 7.81 14.85; Ga45 0.99 4.20 14.94; Ga46 3.51 7.06 16.63; F149 4.38 5.96 15.47; F170 3.01 8.00 15.03; O190 0.59 4.89 16.71; C191 -0.26 5.33 17.50; C192 -1.44 4.40 17.88; F193 -2.50 5.06 18.31; F194 -1.81 3.67 16.78; F195 -1.05 3.53 18.80; C196 -0.17 6.56 18.18; C197 0.79 7.49 17.90; C198 0.91 8.74 18.77; F199 2.21 9.06 18.92; F200 0.38 8.56 19.98; F201 0.29 9.76 18.18; O202 1.59 7.48 16.87; H203 -0.87 6.77 18.98; O204 5.21 3.69 16.70; C205 5.01 3.30 17.86; C206 6.01 2.27 18.45; F207 5.39 1.40 19.27; F208 6.67 1.58 17.54; F209 6.91 2.95 19.19; C210 4.09 3.75 18.83; C211 3.34 4.89 18.83; C212 2.52 5.16 20.11; F213 1.31 4.57 19.99; F214 3.09 4.67 21.21; F215 2.32 6.47 20.29; O216 3.16 5.76 17.93; H217 4.08 3.18 19.75; O218 5.42 10.74 16.53; C219 5.97 10.77 17.65; C220 6.12 12.10 18.40; F221 5.01 12.22 19.17; F222 7.17 12.11 19.21; F223 6.16 13.15 17.60; C224 6.29 9.59 18.35; C225 5.64 8.41 18.08; C226 6.02 7.17 18.90; F227 5.13 7.02 19.91; F228 5.96 6.08 18.14; F229 7.23 7.27 19.43; O230 4.65 8.32 17.27; H231 6.98 9.64 19.17"}, {"state": "Hhfac", "formula": "C₅H₂O₂F₆", "bonded_neighbours_Å": {"H1": "O14 1.01"}, "bader_charges_e": {"H1": 0.65, "O14": -1.16}}, {"state": "HF", "formula": "HF", "bonded_neighbours_Å": {"H1": "F2 0.92"}, "bader_charges_e": {"H1": 0.72, "F2": -0.72}}, {"state": "the surface without its Ga atom and 3 F", "formula": "Ga₄₇F₁₄₁", "other_starts_relaxed_by_dft_lie_higher_by_eV": [0.04, 0.28, 0.29, 0.38], "bonded_neighbours_Å": {"F178": "Ga34 1.86, Ga44 2.02", "F165": "Ga42 1.74", "F140": "Ga31 1.74", "F127": "Ga25 1.88, Ga34 1.93", "Ga34": "F147 1.80, F148 1.85, F178 1.86, F127 1.93, F170 1.94", "Ga44": "F168 1.84, F95 1.85, F171 1.87, F169 1.95, F178 2.02, F179 2.05", "Ga35": "F177 1.73, F162 1.84, F142 1.87, F149 1.89, F143 1.94"}, "gap_eV": {"r²SCAN+rVV10": 4.25, "HSE06-D3(BJ)": 5.78}, "dipole_e_Å": 0.52, "positions_Å": "Ga34 4.30 5.63 14.39; Ga35 4.36 0.48 15.04; Ga44 1.24 7.34 14.86; F127 5.02 6.93 13.16; F140 6.70 7.30 15.70; F165 5.46 9.54 14.65; F178 3.23 7.01 15.01"}, {"state": "Ga(hfac)₃", "formula": "GaC₁₅H₃O₆F₁₈", "bonded_neighbours_Å": {"Ga1": "O30 1.95, O42 1.95, O28 1.95, O2 1.96, O16 1.96, O14 1.96"}, "bader_charges_e": {"Ga1": 2.1, "O2": -1.2, "O14": -1.2, "O16": -1.2, "O28": -1.2, "O30": -1.2, "O42": -1.2}, "homo_lumo_gap_eV": {"r²SCAN+rVV10": 3.34, "HSE06-D3(BJ)": 4.19}, "positions_Å": "Ga1 11.22 10.17 10.18; O2 10.80 8.73 8.92; C3 9.72 8.08 8.89; C4 9.75 6.91 7.90; F5 10.04 7.35 6.67; F6 10.71 6.04 8.26; F7 8.59 6.25 7.85; C8 8.56 8.33 9.62; C9 8.45 9.43 10.46; C10 7.15 9.66 11.24; F11 7.40 9.61 12.55; F12 6.21 8.75 10.96; F13 6.65 10.87 10.95; O14 9.33 10.30 10.70; H15 7.71 7.67 9.50; O16 11.44 8.81 11.58; C17 11.46 9.05 12.82; C18 11.35 7.78 13.67; F19 12.34 6.94 13.37; F20 10.19 7.17 13.42; F21 11.41 8.04 14.98; C22 11.54 10.29 13.44; C23 11.65 11.47 12.70; C24 11.83 12.80 13.44; F25 12.99 13.37 13.07; F26 11.85 12.66 14.77; F27 10.84 13.64 13.12; O28 11.62 11.60 11.45; H29 11.56 10.34 14.52; O30 13.10 9.99 9.71; C31 13.67 10.58 8.75; C32 15.15 10.21 8.62; F33 15.80 10.52 9.75; F34 15.27 8.89 8.41; F35 15.75 10.84 7.60; C36 13.11 11.49 7.85; C37 11.78 11.88 7.95; C38 11.22 12.89 6.94; F39 10.20 12.34 6.27; F40 10.77 13.97 7.58; F41 12.13 13.29 6.05; O42 10.92 11.51 8.79; H43 13.73 11.91 7.07"}, {"state": "GaF₃", "formula": "GaF₃", "bonded_neighbours_Å": {"Ga1": "F4 1.72, F2 1.72, F3 1.72"}, "bader_charges_e": {"Ga1": 2.07, "F4": -0.69}}, {"state": "the surface without its Ga atom and 3 F, with its other metal atoms free to change sites", "formula": "Ga₄₇F₁₄₁", "other_starts_relaxed_by_dft_lie_higher_by_eV": [0.09, 0.1, 0.11, 0.23], "bonded_neighbours_Å": {"F168": "Ga31 1.72", "Ga31": "F168 1.72, F139 1.84, F138 1.90, F165 1.91, F127 2.01", "F165": "Ga42 1.85, Ga31 1.91", "F127": "Ga25 1.86, Ga31 2.01", "Ga34": "F140 1.72, F149 1.84, F147 1.87, F146 1.92, F171 1.93", "Ga36": "F177 1.76, F146 1.85, F89 1.87, F101 1.88, F104 1.91", "Ga44": "F95 1.85, F170 1.86, F169 1.89, F172 1.95, F97 1.98, F96 1.99", "Ga15": "F174 1.71, F179 1.89, F137 1.90, F99 1.91, F95 1.92"}, "gap_eV": {"r²SCAN+rVV10": 4.44, "HSE06-D3(BJ)": 5.98}, "dipole_e_Å": 0.3}]}, "notes_on_the_results": {"doubts": ["In the surface with 3 hfac on its Ga atom and 3 F fewer the ligands come within 3.0 Å of their periodic images, so its energy is that of a crowded layer."]}, "run_times": ["r²SCAN+rVV10 relaxation in our DFT code, with the learned potential PET-MAD choosing the steps, 23 runs (188 to 231 atoms): 59 to 646 s each on 16 vCPUs (AMD EPYC, AMD EPYC 9755, Intel Xeon).", "r²SCAN+rVV10 single point in our DFT code, with a search for lower electronic states, 23 runs (188 to 231 atoms): 106 to 998 s each on 16 vCPUs (AMD EPYC, AMD EPYC 9755, Intel Xeon).", "search for low forms with the learned potential PET-MAD and D3(BJ), 10 runs (188 to 231 atoms): 2,874 to 8,750 s each on 16 vCPUs (AMD EPYC, Intel Xeon).", "rev-vdW-DF2 single point in our DFT code, with a search for lower electronic states, 5 runs (188 to 231 atoms): 71 to 279 s each on 16 vCPUs (AMD EPYC, AMD EPYC 9755, Intel Xeon).", "RPBE single point in our DFT code, with a search for lower electronic states, 5 runs (188 to 231 atoms): 50 to 344 s each on 16 vCPUs (AMD EPYC, AMD EPYC 9755, Intel Xeon).", "HSE06-D3(BJ) single point in our DFT code, with a search for lower electronic states (192 atoms): 21 s on one H200.", "ωB97M-V single point in our DFT code, with a search for lower electronic states (192 atoms): 58 s on one H200.", "HSE06-D3(BJ) single point in our DFT code, with a search for lower electronic states, 2 runs (218 to 231 atoms): 28 s each on one H100.", "ωB97M-V single point in our DFT code, with a search for lower electronic states, 4 runs (188 to 231 atoms): 56 to 82 s each on one H100.", "search for a molecule's low forms with the learned potential OrbMol-v2, 4 runs (2 to 43 atoms): 16 to 526 s each on 8 vCPUs (AMD EPYC).", "r²SCAN+rVV10 relaxation of a molecule in our DFT code, with the learned potential OrbMol-v2 choosing the steps, 4 runs (2 to 43 atoms): 12 to 105 s each on 16 vCPUs (AMD EPYC).", "r²SCAN+rVV10 single point of a molecule in our DFT code, with a search for lower electronic states, 2 runs (15 to 43 atoms): 29 to 116 s each on 16 vCPUs (AMD EPYC).", "rev-vdW-DF2 single point of a molecule in our DFT code, with a search for lower electronic states, 2 runs (15 to 43 atoms): 20 to 94 s each on 16 vCPUs (AMD EPYC).", "RPBE single point of a molecule in our DFT code, with a search for lower electronic states, 2 runs (15 to 43 atoms): 13 to 46 s each on 16 vCPUs (AMD EPYC).", "HSE06-D3(BJ) single point of a molecule in our DFT code, with a search for lower electronic states, 2 runs (15 to 43 atoms): 19 to 22 s each on one H200.", "ωB97M-V single point of a molecule in our DFT code, with a search for lower electronic states, 2 runs (15 to 43 atoms): 22 to 44 s each on one H200.", "r²SCAN+rVV10 single point of a molecule in our DFT code, with a search for lower electronic states, 2 runs (2 to 4 atoms): 29 to 32 s each on 8 vCPUs (AMD EPYC).", "rev-vdW-DF2 single point of a molecule in our DFT code, with a search for lower electronic states, 2 runs (2 to 4 atoms): 18 to 20 s each on 8 vCPUs (AMD EPYC).", "RPBE single point of a molecule in our DFT code, with a search for lower electronic states, 2 runs (2 to 4 atoms): 9 to 10 s each on 8 vCPUs (AMD EPYC).", "HSE06-D3(BJ) single point of a molecule in our DFT code, with a search for lower electronic states, 2 runs (2 to 4 atoms): 19 to 23 s each on 8 vCPUs (AMD EPYC).", "ωB97M-V single point of a molecule in our DFT code, with a search for lower electronic states, 2 runs (2 to 4 atoms): 61 to 66 s each on 8 vCPUs (AMD EPYC).", "HSE06-D3(BJ) single point in our DFT code, with a search for lower electronic states, 2 runs (188 atoms): 686 to 738 s each on 16 vCPUs (AMD EPYC, Intel Xeon).", "a run of our DFT code that needed more memory, 2 runs (188 atoms): 745 to 1,726 s each on 16 vCPUs (Intel Xeon).", "r²SCAN+rVV10 single point of the bulk crystal in our DFT code, with a search for lower electronic states (8 atoms): 5 s on 16 vCPUs (AMD EPYC).", "rev-vdW-DF2 single point of the bulk crystal in our DFT code, with a search for lower electronic states (8 atoms): 5 s on 16 vCPUs (AMD EPYC).", "RPBE single point of the bulk crystal in our DFT code, with a search for lower electronic states (8 atoms): 4 s on 16 vCPUs (AMD EPYC).", "HSE06-D3(BJ) single point of the bulk crystal in our DFT code, with a search for lower electronic states (8 atoms): 56 s on 16 vCPUs (AMD EPYC).", "ωB97M-V single point of the bulk crystal in our DFT code, with a search for lower electronic states (8 atoms): 18 s on one H200."]}